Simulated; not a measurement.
{"formula": "Gd2MoO6", "space_group": "C2/c", "property": "electric field gradients and quadrupole couplings", "method": {"name": "r²SCAN", "program": "dft", "known_error": "In our tests on 74 crystals, none a known magnet or with a U, 83 quadrupole couplings lay typically 10% from the measured ones, but small ones can be far off, and in four salts with nearly degenerate d orbitals Fe's Mössbauer splittings were mostly 1.6 to 3 times too large."}, "notes": ["The gradients are for atoms at rest. Vzz is the tensor's principal value of largest size. A coupling is the size of eQVzz/h, for the isotope's tabulated quadrupole moment Q (Stone, IAEA, INDC(NDS)-0833, 2021). A site's number counts its element's sites in the structure's order.", "Spin–orbit coupling is left out, which can move the gradients at and beside Gd. In our tests it moved some heavy elements' by next to nothing, and Bi's in Bi₂Se₃ by over half.", "The gradient at Gd1, Gd2 and Gd3 is less sure than the known error says: in our tests on three metals, Gd's was 0.4 to 1.6 times the measured one.", "The gradients are those of the magnetic state, whose order, uneven filling of the orbitals or slight distortion can give a site a gradient or an asymmetry that the structure's symmetry forbids. Where it makes a site's atoms differ, the largest is given. An NQR line leaves out the hyperfine field of that order, which would split it.", "The remaining notes are on the crystal's structure and ground state.", "The gap in r²SCAN is typically 20 to 30% too narrow, by our tests.", "r²SCAN can choose the wrong magnetic order, or give one to a crystal that really has none."], "caution": "Some of these results are doubtful; see the notes after them.", "values": {"sites": {"Gd1": {"Vzz_1e21_V_per_m2": -8.79, "asymmetry": 0.36, "isotope": "155Gd", "quadrupole_coupling_size_MHz": 270, "highest_NQR_line_MHz": 138}, "Gd2": {"Vzz_1e21_V_per_m2": 15.1, "asymmetry": 0.48, "isotope": "155Gd", "quadrupole_coupling_size_MHz": 465, "highest_NQR_line_MHz": 241}, "Gd3": {"Vzz_1e21_V_per_m2": 16.9, "asymmetry": 0.6, "isotope": "155Gd", "quadrupole_coupling_size_MHz": 518, "highest_NQR_line_MHz": 274}, "Mo": {"Vzz_1e21_V_per_m2": -8.93, "asymmetry": 0.88, "isotope": "95Mo", "quadrupole_coupling_size_MHz": 4.75, "highest_NQR_line_MHz": 1.28}, "O1": {"Vzz_1e21_V_per_m2": 3.23, "asymmetry": 0.55, "Vzz_axis": "towards a neighbouring Mo", "isotope": "17O", "quadrupole_coupling_size_MHz": 2.0, "highest_NQR_line_MHz": 0.569}, "O2": {"Vzz_1e21_V_per_m2": 3.44, "asymmetry": 0.54, "Vzz_axis": "towards a neighbouring Mo", "isotope": "17O", "quadrupole_coupling_size_MHz": 2.13, "highest_NQR_line_MHz": 0.608}, "O3": {"Vzz_1e21_V_per_m2": -1.45, "asymmetry": 0.87, "Vzz_axis": "at 42° to its shortest bond (to Gd)", "isotope": "17O", "quadrupole_coupling_size_MHz": 0.899, "highest_NQR_line_MHz": 0.243}, "O4": {"Vzz_1e21_V_per_m2": 3.55, "asymmetry": 0.11, "Vzz_axis": "at 14° to its shortest bond (to Mo)", "isotope": "17O", "quadrupole_coupling_size_MHz": 2.2, "highest_NQR_line_MHz": 0.657}, "O5": {"Vzz_1e21_V_per_m2": 4.3, "asymmetry": 0.7, "Vzz_axis": "at 13° to its shortest bond (to Mo)", "isotope": "17O", "quadrupole_coupling_size_MHz": 2.66, "highest_NQR_line_MHz": 0.739}, "O6": {"Vzz_1e21_V_per_m2": -1.6, "asymmetry": 0.38, "Vzz_axis": "at 87° to its shortest bond (to Mo)", "isotope": "17O", "quadrupole_coupling_size_MHz": 0.989, "highest_NQR_line_MHz": 0.289}}}, "structure": {"cell": {"a": 16.543, "b": 11.182, "c": 5.421, "beta": 108.27}, "sites": [["Gd", "4e", 0, 0.1097, 0.25], ["Gd", "4e", 0, 0.6349, 0.25], ["Gd", "8f", 0.1689, 0.1166, 0.881], ["Mo", "8f", 0.1544, 0.3588, 0.4395], ["O", "8f", 0.073, 0.2367, 0.5862], ["O", "8f", 0.0808, 0.4668, 0.4848], ["O", "8f", 0.092, 0.0175, 0.0795], ["O", "8f", 0.1063, 0.2794, 0.1385], ["O", "8f", 0.2276, 0.2971, 0.7359], ["O", "8f", 0.2337, 0.4469, 0.3618]], "relaxed_in": "r²SCAN", "starting_structure": "a calculated one from the Materials Project"}, "ground_state": {"method": "r²SCAN", "program": "dft", "energy_above_hull_meV_per_atom": 0, "magnetic_order": "antiferromagnetic", "kind_of_order_is_decided_in_this_method": false}, "notes_on_the_results": {"notes": ["By Löwdin's projections, O2's p orbital along the axis of Vzz holds 1.53 electrons, and the two across it 1.65 each on average; O4's p orbital along the axis of Vzz holds 1.53 electrons, and the two across it 1.66 each on average; O5's p orbital along the axis of Vzz holds 1.53 electrons, and the two across it 1.67 each on average. These counts move charge from anions to cations, so they compare only between sites with like neighbours, and to about 0.03 electron. So small an imbalance says little about the gradient.", "Where the asymmetry is near 1, Vzz's sign and axis say little.", "The remaining notes are on the crystal's structure and ground state.", "The magnetic order is undecided, since the lowest states are too close to rank with confidence."]}, "run_times": {"this_property": ["r²SCAN single point with electric field gradients (36 atoms, 105 k-points, spin-polarised): 2.2 min on 16 vCPUs (AMD EPYC).", "r²SCAN single point (36 atoms, 105 k-points, spin-polarised): 3.5 min on 16 vCPUs (AMD EPYC).", "Together these used 93 vCPU-minutes."]}}